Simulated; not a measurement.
{"formula": "Sc3Se3S", "space_group": "I4_132", "property": "core-level binding energy in X-ray photoemission", "of": {"line": "S 2p3/2"}, "method": {"name": "HSE06 without the valence electrons' spin–orbit coupling, with a core electron lifted to the Fermi level on one atom in a supercell of 28 atoms, and the valence electrons relaxed (ΔSCF)", "program": "dft", "known_error": "In our tests without moments, this calculation in HSE06 missed 25 measured lines of B to Ti by 0.45 eV on average, mostly on the low side."}, "notes": ["The energies are the calculation's own, with no measured line to set their scale. In the supercell, the DFT code's search for a lower state of the electrons was off. Satellites, vibrations and surfaces are left out."], "values": {"binding_energy_from_the_fermi_level_eV": 162.91, "counted_from": "the Fermi level"}, "structure": {"cell": {"a": 10.724}, "sites": [["Sc", "24g", 0.125, 0.1259, 0.3759], ["Se", "24h", 0.125, 0.3744, 0.8756], ["S", "8a", 0.125, 0.125, 0.125]], "relaxed_in": "r²SCAN", "starting_structure": "a calculated one from the Alexandria database"}, "ground_state": {"method": "r²SCAN", "program": "dft", "energy_above_hull_meV_per_atom": 28, "magnetic_order": "none"}, "notes_on_the_results": {"notes": ["The same calculation in plain r²SCAN gives 164.75 eV. Part of that difference is the core's own, and alike in all of the element's crystals.", "The remaining notes are on the crystal's structure and ground state.", "The ground state's Fermi level lies about 0.9 eV above a gap of about 0.8 eV, with 4 electrons between them for every 28 atoms."]}, "run_times": {"this_property": ["HSE06 single point (28 atoms, 32 k-points): 95 s on 16 vCPUs (AMD EPYC).", "HSE06 ΔSCF core-level binding energy from a ground state and a spin-polarised core-hole run (28 atoms, 32 k-points): 15 min on 32 vCPUs (AMD EPYC).", "r²SCAN single point (28 atoms, 32 k-points): 35 s on 4 vCPUs (AMD EPYC).", "r²SCAN ΔSCF core-level binding energy from a ground state and a spin-polarised core-hole run (28 atoms, 32 k-points): 55 s on 16 vCPUs (AMD EPYC).", "Together these used 8.8 vCPU-hours."]}}